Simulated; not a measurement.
{"formula": "LaMn4S8", "space_group": "R-3m", "property": "relaxed structure and formation energy", "method": {"name": "r²SCAN", "program": "dft", "known_error": "On magnetic metals in our tests, it missed measured formation enthalpies by 0.08 eV per atom and volumes by 2% on average. Its competing phases and elements may have used any of our builds. Put on one zero, their energies agreed within 0.13 meV per atom in nine of ten, but about one magnetic run in fifty ended in another state."}, "notes": ["A learned potential took the relaxation's first steps, and DFT finished it. No distortion of lower symmetry was looked for, except any that an order of spins or orbitals brings, so the crystal may be unstable against one.", "The hull is built from a list of measured and predicted phases of these elements, in the same method. Most of those were relaxed by a learned potential and then loosely by DFT, which in a few left the potential's cell as it was.", "In our tests the cohesive energies of 22 transition metals missed by 0.4 eV per atom on average, and a compound carries its elements' errors in proportion.", "The states at the Fermi level are averaged over about 0.1 eV.", "A label such as Mn1 counts that element's sites, in the structure's order.", "Our list of phases has no other structure of this formula, so none was compared.", "Without a U, r²SCAN can turn an insulating sulfide or selenide with moments into a metal, as r²SCAN did GaV₄S₈ in our tests, though most such metals had no gap in HSE06 either.", "r²SCAN can give a metal moments that are too large, or that the real one lacks, and can choose the wrong order."], "caution": "Some of these results are doubtful; see the notes after them.", "structure": {"cell": {"a": 7.027, "c": 20.413}, "sites": [["La", "3a", 0, 0, 0], ["Mn", "3b", 0, 0, 0.5], ["Mn", "9d", 0.5, 0, 0.5], ["S", "6c", 0, 0, 0.2303], ["S", "18h", 0.1623, 0.8377, 0.1016]], "relaxed_in": "r²SCAN", "before_relaxation": {"source": "a calculated one from the Alexandria database", "space_group": "R-3m", "cell": {"a": 6.896, "c": 20.236}, "sites": [["La", "3a", 0, 0, 0], ["Mn", "3b", 0, 0, 0.5], ["Mn", "9d", 0.5, 0, 0.5], ["S", "6c", 0, 0, 0.2294], ["S", "18h", 0.1635, 0.8365, 0.1025]]}}, "values": {"formation_energy_eV_per_atom": -1.117, "energy_above_hull_meV_per_atom": 85, "cohesive_energy_eV_per_atom": 4.23, "band_gap_eV": 0.0, "states_at_fermi_level_per_eV_per_atom": 0.51, "unenhanced_sommerfeld_coefficient_mJ_per_K2_per_mol_of_atoms": 1.19, "density_g_per_cm3": 3.51, "volume_Å3_per_atom": 22.38, "magnetic_order": "ferrimagnetic", "kind_of_order_is_decided_in_this_method": false, "net_moment_μB_per_formula_unit": 5.09, "dimensions_of_bonding": 3, "is_polar": false, "nearest_neighbours_Å": {"Mn–S": 2.4, "La–S": 2.86}, "neighbours": {"La": "6 S at 2.86 Å", "Mn1": "6 S at 2.47 Å [MnS₆ octahedron, angles 86 to 94°]", "Mn2": "6 S (4 at 2.40 and 2 at 2.41 Å) [MnS₆ octahedron, angles 86 to 94°]", "S1": "3 Mn at 2.41 Å", "S2": "3 Mn (2 at 2.40 and 1 at 2.47 Å) and 1 La at 2.86 Å"}, "shortest_distances_of_other_pairs_Å": {"Mn–Mn": 3.51, "La–Mn": 3.96}, "lowest_mixture_of_other_formulas": [{"formula": "MnS2", "space_group": "P-3m1", "share_of_atoms": 0.462, "formation_energy_eV_per_atom": -0.782, "structure_is_by_analogy": true}, {"formula": "MnS", "space_group": "F-43m", "share_of_atoms": 0.308, "formation_energy_eV_per_atom": -1.12, "structure_is_from": "the Materials Project"}, {"formula": "LaS2", "space_group": "Pnma", "share_of_atoms": 0.231, "formation_energy_eV_per_atom": -2.15, "structure_is_from": "the Materials Project"}], "energy_above_that_mixture_meV_per_atom": 85}, "notes_on_the_results": {"notes": ["Through its 6 S, La shares edges with 6 Mn, and corners with 6 Mn. Through its 6 S, Mn1 shares edges with 6 Mn, and corners with 6 La. Through its 6 S, Mn2 shares edges with 2 La and 6 Mn.", "The formation energy is relative to double hcp La, antiferromagnetic δ-Mn (lower in r²SCAN than its usual form) and orthorhombic S₈.", "The MnS in the mixture lies 45 meV per atom below its usual form, which is in space group Fm-3m (COD 9008675).", "The magnetic order is undecided, since the lowest states are too close to rank with confidence.", "The Mn ions lie on a symmetry axis and, by a rough count from the net moment, may have their d level partly filled, and no run started from a Jahn–Teller distortion that alternates from ion to ion. So r²SCAN could have missed a gap that needs such a distortion, or an order of the orbitals or charges."]}, "run_times": {"relaxation_and_ground_state": ["The learned potential PET-OMat, first guess at the structure, which DFT may not use (13 atoms): 9 s on 4 vCPUs (AMD EPYC).", "r²SCAN single point, 4 runs (13 atoms, spin-polarised): from 14 s (50 k-points) to 14 s (128 k-points, light settings) on 4 vCPUs (AMD EPYC), summing to 56 s.", "r²SCAN single point, 11 runs (spin-polarised): from 8 s (13 atoms, 100 k-points, light settings) to 29 s (13 atoms, 400 k-points) on 16 vCPUs, summing to 2.6 min.", "r²SCAN relaxation, 4 runs (spin-polarised): from 14 s (13 atoms, 162 k-points, 5 steps) to 45 s (13 atoms, 162 k-points, 9 steps) on 16 vCPUs (AMD EPYC), summing to 1.8 min.", "r²SCAN single point with band energies, 2 runs (13 atoms, 400 k-points, spin-polarised): 13 s (bands at 8 k-points) and 22 s (bands at 94 k-points) on 16 vCPUs (AMD EPYC).", "Together these used 85 vCPU-minutes."]}}